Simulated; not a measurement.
{"formula": "InAlAs2", "space_group": "I-42d", "property": "point defect", "of": {"defect": "Fe on In's site"}, "method": {"name": "r²SCAN+rVV10 supercell at one k-point, searched from several starting structures in PBEsol, corrected for its size, and set against HSE06's band edges", "program": "VASP 6.6.1, with our DFT code for the band edges and the permittivity, and pydefect 0.10.1 for the correction", "known_error": "Twenty-nine levels of Ti to Cu, nearly all in tetrahedral semiconductors, were 0.2 eV from measured ones on average, but both in gaps of over 3.5 eV were 0.8 too high; formation energies were 0.5 eV off for Schottky and Frenkel pairs, nearly all in halides, and a like calculation of neutral oxygen vacancies was 0.8 eV off."}, "notes": ["Charges from +3 to −3 were calculated, in a supercell of 48 atoms whose images lie 11.0 Å apart. There, at one mean-value k-point, away from Γ, VASP relaxed 33 defect structures with PBEsol, and then, with r²SCAN+rVV10, the best at each charge that the defect held. A relaxation stops, often at its first step in the second functional, once it is predicted to gain under 4 meV more in the first or 8 meV in the second, and that gain is counted. One that runs out of steps may have up to 50 meV left. The size correction (after Kumagai and Oba) uses a static permittivity of 12.2 to 12.3 by axis.", "Where Fe has a partly filled d or f shell, its levels are less sure, since r²SCAN misplaces such a shell.", "The remaining notes are on the crystal's structure and ground state.", "The gap in r²SCAN+rVV10 is typically 20 to 30% too narrow, by our tests."], "caution": "Some of these results are doubtful; see the notes after them.", "values": {"host_band_gap_eV": 1.64, "stable_charges": [0, -1], "transition_levels": [{"charges": "0/-1", "above_valence_band_eV": 0.93, "below_conduction_band_eV": 0.71}], "formation_energy_with_fermi_level_at_valence_band_top_eV": {"+1": 1.75, "0": 1.11, "-1": 2.04, "-2": 4.05}, "formation_energy_with_fermi_level_in_mid_gap_eV": 1.11, "growth_for_these_energies": {"favours_the_defect": "most", "chemical_potentials_from_elements_at_0_K_eV": {"Fe": -0.02, "In": -0.48}, "in_equilibrium_with": ["solid AlAs from the Materials Project", "solid Fe₁₄As from our own calculations", "solid FeAs₂ from the Materials Project"]}, "unpaired_electrons": {"0": 5, "-1": 4}, "capture_of_a_carrier": {"charge_before": -1, "captures": "hole", "zero_phonon_line_eV": 0.93, "relaxation_energy_eV": 0.08, "mean_phonon_energy_meV": null, "huang_rhys_factor": null, "classical_barrier_to_nonradiative_capture_eV": null, "emission_peak_if_radiative_eV": 0.85, "emission_width_at_300_K_eV": 0.15}}, "structure": {"cell": {"a": 5.871, "c": 11.689}, "sites": [["In", "4a", 0, 0, 0], ["Al", "4b", 0, 0, 0.5], ["As", "8d", 0.2761, 0.25, 0.125]], "relaxed_in": "r²SCAN+rVV10", "starting_structure": "a calculated one from the Alexandria database"}, "ground_state": {"method": "r²SCAN+rVV10", "program": "our DFT code", "energy_above_hull_meV_per_atom": 0, "magnetic_order": "none"}, "notes_on_the_results": {"notes": ["Aligned by the mean electrostatic potential, HSE06's valence-band top lies 0.19 eV below r²SCAN+rVV10's, and its conduction-band bottom 0.11 eV above r²SCAN+rVV10's, whose gap is 1.34 eV with the supercell's settings. Unless it is said below, a deep level stays put while those edges move, so its depth changes by that edge's shift.", "At a charge of −1, with four unpaired electrons and 94% of the atoms' spin on one Fe, it has 4 As at 2.45 Å, where In had 4 As at 2.63 Å. At a charge of 0, with five unpaired electrons and 86% of the atoms' spin on one Fe, it has 4 As at 2.45 Å, where In had 4 As at 2.63 Å.", "At a charge of −1 the defect can capture a hole from the valence-band top, which frees 0.93 eV. The atoms then move, by 1.2 amu^½ Å in mass-weighted distance, and give 0.08 eV to phonons, so the emission peaks at 0.85 eV. Of that relaxation, 0.04 eV is the correction for the cell's size, mostly for the ions' polarisation beyond it. The motion and its forces are only those within the cell. They relax too little within the cell for the phonons' energy to be told from noise, but by a classical estimate the band is 0.15 eV wide at half its height at 300 K. As it came, that energy is 33 meV, for a Huang–Rhys factor of 2.4, which is only for information. The two states' parabolas cross 2.3 eV up, which is the classical barrier to capture without light. Any error in HSE06's gap passes into these energies. This isn't the light of a transition within Fe's own d or f shells, which wasn't calculated. With so little relaxation the barrier can't be told from noise either. In our tests in GaN, this method's emission peaks were 0.15 to 0.9 eV too low.", "With the Fermi level at the valence-band top, the formation energy is 2.29 eV at a charge of +2. By these runs that charge is never stable, and in a larger cell the defect may not keep it.", "At a charge of +1, where it isn't stable, the last carriers may be the band's own, which only so small a cell holds near the defect. Only the nearest neighbours are listed, so longer bonds may be left out.", "The remaining notes are on the crystal's structure and ground state.", "An estimate puts this formula's other structure higher. It rests on a stored DFT result in our DFT code's r²SCAN, shifted by a fit to the scale of our DFT code's r²SCAN+rVV10. Only the shift depends on a structure that a learned potential relaxed."]}, "run_times": {"this_property": ["Our DFT code, r²SCAN single point, 2 runs (8 atoms): 7 s (75 k-points) and 9 s (200 k-points) on 4 vCPUs (AMD EPYC).", "Our DFT code, r²SCAN single point with band energies, 3 runs (8 atoms): from 5 s (5×5×5 k-mesh, bands at 4 k-points) to 12 s (75 k-points, bands at 49 k-points) on 4 vCPUs (AMD EPYC), summing to 26 s.", "Our DFT code, HSE06 single point with band energies (8 atoms, 75 k-points, bands at 3 k-points): 39 s on 16 vCPUs (AMD EPYC).", "Our DFT code, r²SCAN DFPT Γ-point phonons, permittivity and Born charges with their ground state (8 atoms, 147 k-points, 8×8×8 k-mesh for the density and further k-points of its own for the field's response): 49 s on 16 vCPUs (AMD EPYC).", "pydefect, finite-size charge corrections, 39 runs: 1 to 3 s each on 4 vCPUs, summing to 80 s.", "Its runs, timed or not, include those on the perfect crystal, and any on an element, but not those behind its hull of competing phases."]}}